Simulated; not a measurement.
{"formula": "Co2ScSbO6", "space_group": "R3", "property": "magnetic ground state among collinear orders", "method": {"name": "r²SCAN+U (U = 2.3 eV on Co)", "program": "dft", "known_error": "On oxides and halides with a U in our tests, it told rightly whether a magnet has a net moment or is an antiferromagnet in 158 of 184, missed measured ordered moments by 0.3 μB on average, and gave an order to 10 of 11 that really have none. Its competing phases and elements may have used any of our builds. Put on one zero, their energies agreed within 0.13 meV per atom in nine of ten, but about one magnetic run in fifty ended in another state."}, "notes": ["The moments are spins alone, and a site's is that within a sphere whose radius is about 0.4 of its atom's shortest bond.", "A label such as Co1 counts that element's sites, in the structure's order.", "The values with spin–orbit coupling rest on a further run, with no atom moved and the spins started along c. All the others leave it out.", "In our tests on oxides, the gap in r²SCAN with a U missed measured ones by 0.5 eV on average, and was about as often too wide as too narrow."], "caution": "Some of these results are doubtful; see the notes after them.", "values": {"magnetic_order": "ferrimagnetic", "kind_of_order_is_decided_in_this_method": true, "net_moment_μB_per_formula_unit": 0.0, "site_moments_μB": {"Co1": 2.57, "Co2": -2.58}, "with_spin_orbit": {"sizes_of_spin_moments_μB": {"Co": 2.57}}, "without_it_on_the_same_k_points": {"sizes_of_spin_moments_μB": {"Co": 2.57}}, "list_of_orders": [{"order": "the ground state's order (spins opposed in all of the Co1–Co2 pairs at 3.79 Å and all at 3.86 Å)", "energy_meV_per_magnetic_atom": -13.7}, {"order": "spins opposed in 2/3 of the Co1–Co2 pairs at 3.79 Å and 2/3 at 3.86 Å", "energy_meV_per_magnetic_atom": -9.3}, {"order": "spins opposed in none of the Co1–Co2 pairs at 3.79 Å and all at 3.86 Å", "energy_meV_per_magnetic_atom": -9.1}, {"order": "spins opposed in 1/3 of the Co1–Co2 pairs at 3.79 Å and 2/3 at 3.86 Å", "energy_meV_per_magnetic_atom": -7.7}, {"order": "parallel spins", "energy_meV_per_magnetic_atom": 0}]}, "structure": {"cell": {"a": 5.24, "c": 14.03}, "sites": [["Co", "3a", 0, 0, 0], ["Co", "3a", 0, 0, 0.4958], ["Sc", "3a", 0, 0, 0.2126], ["Sb", "3a", 0, 0, 0.7067], ["O", "9b", 0.0349, 0.3436, 0.776], ["O", "9b", 0.0439, 0.6777, 0.281]], "relaxed_in": "r²SCAN+U (U = 2.3 eV on Co)", "starting_structure": "a calculated one from the Alexandria database"}, "ground_state": {"method": "r²SCAN+U", "program": "dft", "energy_above_hull_meV_per_atom": 6}, "notes_on_the_results": {"notes": ["By their coarse meshes of k-points, the list's energies can be several meV off.", "Its opposed Co moments are equal, as in an antiferromagnet, and it counts as ferrimagnetic only because no symmetry relates their sites. Spins are opposed in all of the Co1–Co2 pairs at 3.79 Å and in all at 3.86 Å.", "This is the lowest state found from nine collinear starts. The list's distances and energies, per Co, are from rougher runs with fewer k-points, on the structure relaxed from parallel spins. With the full k-points, and relaxed only where that promised a gain, this state lies 13.7 meV per Co below parallel spins. Relaxing this order promised next to no gain, so its structure is the one to which the parallel start relaxed. The list leaves out further states, from −6.4 up.", "The electrons with a U may settle in several states, and this is the lowest that a search found in this cell."]}}